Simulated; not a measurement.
{"formula": "SrPdScSe3", "space_group": "Cmcm", "property": "electric field gradients and quadrupole couplings", "method": {"name": "r²SCAN", "program": "dft", "known_error": "In our tests on 74 crystals, 83 quadrupole couplings of various elements lay typically 10% from the measured ones, and within 25% four times in five, though small ones can be far off."}, "notes": ["The gradients are for atoms at rest. Vzz is the tensor's principal value of largest size. A coupling is the size of eQVzz/h, for the isotope's tabulated quadrupole moment Q (Stone, IAEA, INDC(NDS)-0833, 2021). A site's number counts its element's sites in the structure's order."], "caution": "Some of these results are doubtful; see the notes after them.", "structure": {"cell": {"a": 3.94, "b": 13.885, "c": 10.134}, "sites": [["Sr", "4c", 0, 0.2408, 0.25], ["Pd", "4c", 0, 0.5255, 0.25], ["Sc", "4a", 0, 0, 0], ["Se", "4c", 0, 0.9166, 0.25], ["Se", "8f", 0, 0.364, 0.5506]], "relaxed_in": "r²SCAN", "starting_structure": "a calculated one from the Open Quantum Materials Database"}, "values": {"sites": {"Sr": {"Vzz_1e21_V_per_m2": 0.87, "asymmetry": 0.52, "isotope": "87Sr", "quadrupole_coupling_size_MHz": 6.42, "highest_NQR_line_MHz": 1.05}, "Pd": {"Vzz_1e21_V_per_m2": null}, "Sc": {"Vzz_1e21_V_per_m2": 1.08, "asymmetry": 0.61, "Vzz_axis": "at 63° to its shortest bond (to Se)", "isotope": "45Sc", "quadrupole_coupling_size_MHz": 5.77, "highest_NQR_line_MHz": 1.19}, "Se1": {"Vzz_1e21_V_per_m2": 14.9, "asymmetry": 0.05}, "Se2": {"Vzz_1e21_V_per_m2": 10.1, "asymmetry": 0.54}}}, "ground_state": {"method": "r²SCAN", "program": "dft", "energy_above_hull_meV_per_atom": 114, "magnetic_order": "none"}, "notes_on_the_results": {"notes": ["In 10²¹ V/m², Vzz comes out as −5.83 (asymmetry 0.27) at Pd. That isn't given as a value, since it's what is left of large parts that cancel, on which our codes have disagreed.", "At Sr, Se1 and Se2, a coarser mesh of k-points may change the gradient by up to a quarter, or by 0.04 × 10²¹ V/m² where it is small."]}, "run_times": {"this_property": ["r²SCAN single point with electric field gradients, 2 runs (12 atoms): 21 s (320 k-points) and 25 s (800 k-points) on 16 vCPUs (Intel Xeon)."]}}